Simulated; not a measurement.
{"formula": "GeO2", "space_group": "P4_2/mnm", "property": "point defect", "of": {"defect": "Ga on Ge's site"}, "method": {"name": "HSE06 supercell at one k-point, with the atoms relaxed from where r²SCAN left them after a search in PBEsol, and corrected for its size, with r²SCAN's changes of energy in a larger supercell of 234 atoms", "program": "VASP 6.6.1, with our DFT code for the band gap and the permittivities, and pydefect 0.10.1 for the correction", "known_error": "Only two deep acceptors' levels were checked, which were 0.06 and 0.13 eV deeper than measured; it binds localised holes less deeply than our study in r²SCAN, by up to 2 eV in the widest gaps; those tests had no larger supercell and no relaxation in the hybrid."}, "notes": ["Charges from +1 to −1 were calculated, in a supercell of 96 atoms whose images lie 10.5 Å apart. There, at one mean-value k-point, away from Γ, VASP relaxed ten defect structures with PBEsol, and then, with r²SCAN, the best at each charge that the defect held. A relaxation stops, often at its first step in the second functional, once it is predicted to gain under 4 meV more in the first or 8 meV in the second, and that gain is counted. One that runs out of steps may have up to 50 meV left. The size correction (after Kumagai and Oba) uses a static permittivity of 10.4 to 14.1 by axis.", "Only the nearest neighbours are listed, so longer bonds may be left out.", "The remaining notes are on the crystal's structure and ground state.", "The gap in r²SCAN is typically 20 to 30% too narrow, by our tests."], "caution": "Some of these results are doubtful; see the notes after them.", "structure": {"cell": {"a": 4.411, "c": 2.87}, "sites": [["Ge", "2a", 0, 0, 0], ["O", "4f", 0.306, 0.306, 0]], "relaxed_in": "r²SCAN", "starting_structure": "a measured one from the Crystallography Open Database"}, "values": {"host_band_gap_eV": 3.76, "stable_charges": [0, -1], "further_charges_may_be_stable": true, "transition_levels": [{"charges": "0/-1", "above_valence_band_eV": null, "below_conduction_band_eV": null}]}, "ground_state": {"method": "r²SCAN", "program": "our DFT code", "energy_above_hull_meV_per_atom": 0, "magnetic_order": "none"}, "notes_on_the_results": {"notes": ["VASP then relaxed the perfect cell and three of the defect's structures in HSE06, on the same lattice. The perfect cell's atoms hardly moved. The valence-band top is the perfect cell's highest level, moved by r²SCAN's step from its k-point to the true top. The gap of 3.76 eV is HSE06's by our DFT code on r²SCAN's structure, plus the 0.02 eV by which relaxing widened it at the cell's k-point.", "With r²SCAN, VASP also relaxed the states that are stable or nearly so in a larger supercell, of 234 atoms whose images lie 13.5 Å apart, and corrected them likewise. That changed their energies by 0.00 eV at 0 and −0.01 eV at −1. HSE06 wasn't run in that cell, and its energies at those charges are given the same changes.", "As the Fermi level rises through the gap, the defect's charge goes from 0 to −1. (0/−1) isn't settled: at a charge of 0, the study in r²SCAN, with self-interaction taken out, traps its hole, and the hybrid binds it less than that study does, and by under 0.6 eV if at all, starting from a structure from that study. It isn't known whether the defect can turn positive.", "Counting from the valence-band top, the study from r²SCAN's energies, in HSE06's gap of 3.74 eV on r²SCAN's structure, has (0/−1) at 0.66 eV. That study's energy at a charge of 0 isn't plain r²SCAN's, whose self-interaction tends to spread a carrier. The trapped hole's energy is taken from its orbital, as calculated in the same structure without that carrier.", "At a charge of −1, it has 6 O at 1.94 Å, where Ge had 6 O at 1.87 to 1.91 Å.", "At a charge of +1 it can rearrange, but the best such structure that was found misses being stable by 0.58 eV where it comes nearest: it has 6 O at 1.81 to 2.09 Å, where Ge had 6 O at 1.87 to 1.91 Å, and lies 0.3 Å off the site, and one O atom has moved 0.9 Å off its site.", "The defect's own relaxation in HSE06 gained 0.05 eV at +1 and 0.00 eV at −1. With self-interaction taken out, the study in r²SCAN traps a hole 0.66 eV from the valence-band top, at a charge of 0. Methods can differ by half an eV or more on such a carrier, even on one structure.", "These further numbers aren't settled. A state at a charge of 0 isn't counted, since a carrier is bound less than in r²SCAN with its self-interaction taken out. If it is counted, then by HSE06's own states, at +1, 0 and −1, (0/−1) lies 0.25 eV above the valence-band top.", "No starting structure put a second hole into the first one's distortion, so a state with two may lie lower than any here, which would deepen its level or add one.", "HSE06 often makes so wide a gap too narrow, by a few tenths of an eV or, in the widest, by over 2 eV, so levels may lie further from one edge or both than is given, and one just inside the true gap may be missed."]}, "run_times": {"this_property": ["Our DFT code, r²SCAN single point (6 atoms, 160 k-points): 4 s on 4 vCPUs (AMD EPYC).", "Our DFT code, HSE06 single point (6 atoms, 200 k-points): 10 s on 16 vCPUs (AMD EPYC).", "Our DFT code, r²SCAN single point with band energies (6 atoms, 490 k-points, bands at 4 k-points): 6 s on 4 vCPUs (AMD EPYC).", "Our DFT code, r²SCAN DFPT Γ-point phonons, permittivity and Born charges with their ground state (6 atoms, 250 k-points, 250-point k-mesh for the density and further k-points of its own for the field's response): 24 s on 4 vCPUs (AMD EPYC).", "pydefect, finite-size charge corrections, 17 runs: 2 to 4 s each on 4 vCPUs (AMD EPYC), summing to 46 s.", "Its runs, timed or not, include those on the perfect crystal, and the semilocal search for the defect's structures."]}}